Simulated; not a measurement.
{"formula": "K2Sn(NH2)6", "space_group": "R-3", "property": "point defect", "of": {"defect": "C on N's site"}, "method": {"name": "r²SCAN supercell at one k-point, searched from several starting structures in PBEsol, corrected for its size, and set against HSE06's band edges", "program": "VASP 6.6.1, with our DFT code for the band edges and the permittivity, and pydefect 0.10.1 for the correction", "known_error": "Twenty-four acceptors' levels were 0.26 eV from measured ones on average, and mostly too deep; formation energies were 0.5 eV off for Schottky and Frenkel pairs, nearly all in halides, and a like calculation of neutral oxygen vacancies was 0.8 eV off."}, "notes": ["Charges from +1 to −1 were calculated, in a supercell of 84 atoms whose images lie 9.9 Å apart. There, at one mean-value k-point, away from Γ, VASP relaxed ten defect structures with PBEsol, and then, with r²SCAN, the best at each charge that the defect held. A relaxation stops, often at its first step in the second functional, once it is predicted to gain under 4 meV more in the first or 8 meV in the second, and that gain is counted. One that runs out of steps may have up to 50 meV left. The size correction (after Kumagai and Oba) uses a static permittivity of 4.7 to 5.3 by axis.", "Only the nearest neighbours are listed, so longer bonds may be left out.", "The remaining notes are on the crystal's structure and ground state.", "The gap in r²SCAN is typically 20 to 30% too narrow, by our tests."], "caution": "Some of these results are doubtful; see the notes after them.", "structure": {"cell": {"a": 6.317, "c": 20.026}, "sites": [["K", "6c", 0, 0, 0.178], ["Sn", "3a", 0, 0, 0], ["N", "18f", 0.003, 0.2795, 0.0657], ["H", "18f", 0.0421, 0.7636, 0.2957], ["H", "18f", 0.0692, 0.5534, 0.2584]], "relaxed_in": "r²SCAN", "starting_structure": "a calculated one from the Materials Project"}, "values": {"stable_charges": null, "transition_levels": null, "formation_energy_with_fermi_level_at_valence_band_top_eV": null, "formation_energy_with_fermi_level_in_mid_gap_eV": null}, "ground_state": {"method": "r²SCAN", "program": "our DFT code", "energy_above_hull_meV_per_atom": 0, "magnetic_order": "none"}, "notes_on_the_results": {"notes": ["The band edges are HSE06's, by our DFT code, 3.8 eV apart. Aligned by the mean electrostatic potential, HSE06's valence-band top lies 0.60 eV below r²SCAN's, and its conduction-band bottom 0.27 eV above r²SCAN's, whose gap is 2.96 eV with the supercell's settings. These values leave out spin–orbit coupling, which hardly changes the ground state's gap. Unless it is said below, a deep level stays put while those edges move, so its depth changes by that edge's shift.", "The defect's levels aren't settled, since at a charge of +1 a run didn't finish or didn't settle.", "The study goes on without counting those runs of the defect, so none of the numbers below is settled. As the Fermi level rises through the gap, the defect's charge goes from +1 to 0, then −1. (+1/0) lies 2.89 eV above the valence-band top and 0.95 eV below the conduction-band bottom. (0/−1) lies 3.14 eV above the valence-band top and 0.70 eV below the conduction-band bottom. A missing state could only deepen the acceptor level.", "At a charge of −1, it has 2 H at 1.11 Å, where N had 2 H at 1.02 Å. At a charge of 0, with one unpaired electron and 80% of the atoms' spin on one C, it has 2 H at 1.10 Å, where N had 2 H at 1.02 Å. At a charge of +1, it has 2 H at 1.10 Å, where N had 2 H at 1.02 Å, and lies 1.5 Å off the site, and 3 H atoms have moved 0.8 to 0.9 Å off their sites.", "Formation energy, not settled: 2.37 eV with the Fermi level in mid-gap (0.45 eV at the valence-band top and 2.64 eV at the conduction-band bottom), with chemical potentials, counted from the elements at 0 K, of −0.91 eV for C and −0.33 eV for N, in equilibrium with solid K₆Sn₂₅ from the Materials Project, solid K(NH₃)₂NH₂ from the Materials Project, solid KSn from the Materials Project and solid K₂CN₂ from the Materials Project. By these energies the crystal can't form from H₂ and N₂ at 1000 K and 1 bar (−0.71 eV for H and −1.03 eV for N), so the growth that needs the least of those gases is taken, whether or not it is the best.", "At a charge of −1 the defect can capture a hole from the valence-band top, which frees 3.14 eV. Its luminescence isn't settled, since its levels aren't, so these numbers are only for information. The atoms then move, by 2.1 amu^½ Å in mass-weighted distance, and give 1.00 eV to phonons, so the emission peaks at 2.15 eV. Of that relaxation, 0.36 eV is the correction for the cell's size, mostly for the ions' polarisation beyond it. The motion and its forces are only those within the cell. By the forces that set off that motion, the phonons' mean energy is 72 meV, and so the Huang–Rhys factor is 14. That makes the band 0.63 eV wide at half its height in the cold, and 0.67 eV at 300 K. The two states' parabolas cross 1.2 eV up, which is the classical barrier to capture without light. Any error in HSE06's gap passes into these energies.", "At a charge of +1 at least one starting structure didn't settle, or rearranged the whole cell, and is left out."]}, "run_times": {"this_property": ["Our DFT code, r²SCAN single point (21 atoms, 50 k-points): 6 s on 4 vCPUs (AMD EPYC).", "Our DFT code, HSE06 single point (21 atoms, 50 k-points): 31 s on 16 vCPUs (AMD EPYC).", "Our DFT code, r²SCAN single point with band energies (21 atoms, 98 k-points, bands at 4 k-points): 9 s on 4 vCPUs (AMD EPYC).", "Our DFT code, r²SCAN DFPT Γ-point phonons, permittivity and Born charges with their ground state (21 atoms, 81 k-points, further k-points of its own for the field's response): 32 s on 16 vCPUs (AMD EPYC).", "pydefect, finite-size charge corrections, 10 runs: 2 to 3 s each on 4 vCPUs (AMD EPYC), summing to 25 s.", "Its runs, timed or not, include those on the perfect crystal, and any on an element, but not those behind its hull of competing phases."]}}